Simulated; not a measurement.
{"formula": "Sm2DyErN4", "space_group": "P2/m", "property": "effective masses", "method": {"name": "r²SCAN without spin–orbit coupling or phonons, as the bare bands' conductivity masses, averaged over each edge's carriers at 300 K", "program": "Our DFT code and BoltzTraP2 26.3.1"}, "notes": ["A carrier's mass is the harmonic mean over directions.", "The distance to the next band is the least at one k-point, among the states within 0.1 eV of the edge.", "Real 4f levels, which are left out, can lie within the gap, and then take the place of a band edge.", "Coordinates of k are in the reciprocal axes of the conventional cell.", "The remaining notes are on the crystal's structure and ground state.", "Sm, Dy and Er are calculated as trivalent, with their 4f electrons held in the core, so those moments and levels are left out. Their PAW files are pslibrary's, regenerated with an added f projector that was set by agreement with VASP.", "Sm's empty 4f level may really lie below the conduction band, and narrow the gap."], "caution": "Some of these results are doubtful; see the notes after them.", "values": {"electron_mass_mₑ": 0.17, "electron_masses_by_direction_mₑ": {"along b": 0.16, "at 8° from [10−1]": 0.17, "at 8° from [101]": 0.18}, "electron_density_of_states_mass_mₑ": 0.45, "effective_density_of_conduction_states_at_300_K_per_cm3": 7.6e+18, "conduction_bottom_at": "zone-boundary point k = (0.5, 0.5, −0.5)", "distance_to_the_next_conduction_band_eV": 0.0, "hole_mass_mₑ": 0.48, "hole_masses_by_direction_mₑ": {"along b": 0.46, "at 9° from the normal to the bc plane": 0.49, "at 9° from c": 0.5}, "hole_density_of_states_mass_mₑ": 1.0, "effective_density_of_valence_states_at_300_K_per_cm3": 2.5e+19, "valence_top_at": "Γ", "distance_to_the_next_valence_band_eV": 0.0}, "structure": {"cell": {"a": 6.066, "b": 3.502, "c": 6.071, "beta": 109.46}, "sites": [["Sm", "1a", 0, 0, 0], ["Sm", "1e", 0.5, 0.5, 0], ["Dy", "1f", 0, 0.5, 0.5], ["Er", "1g", 0.5, 0, 0.5], ["N", "2m", 0.2486, 0, 0.7418], ["N", "2n", 0.2543, 0.5, 0.2591]], "relaxed_in": "r²SCAN", "starting_structure": "a calculated one from the Alexandria database"}, "ground_state": {"method": "r²SCAN", "program": "our DFT code", "energy_above_hull_meV_per_atom": 16, "magnetic_order_without_4f_moments": "none"}, "notes_on_the_results": {"notes": ["The conduction band comes within 0.02 eV of its bottom at Γ too.", "The gap of these bands, 0.25 eV, is well under HSE06's, 0.73, so a light band's mass is probably too light.", "The remaining notes are on the crystal's structure and ground state.", "In r²SCAN, a gap as narrow as this crystal's is often half the real one, or less."], "on_the_method": {"known_error": "These bands' gap is far from HSE06's, which our tests don't cover, and a light band's mass can then be off by a factor of two or more."}}, "run_times": {"this_property": ["Our DFT code, r²SCAN single point with band energies (8 atoms, 225 k-points, bands at 126 k-points): 32 s on 4 vCPUs (Intel Xeon).", "Our DFT code, r²SCAN single point with band energies, 4 runs (8 atoms, 225 k-points): from 7 s to 9 s (both of those: bands at 320 k-points) on 16 vCPUs (Intel Xeon), summing to 33 s.", "BoltzTraP2, band interpolation and Boltzmann transport (8 atoms, 7 bands, 633 irreducible k-points): 10 s on 4 vCPUs (AMD EPYC).", "Together these used 12 vCPU-minutes."]}}